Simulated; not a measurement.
{"series": "Ions by the loss of Me from GaMe₃₋ₙIₙ, in the gas", "what_changes": "the number of Me ligands that I replaces, n", "about": "These values are gathered from the members' own records, and the series may have further members that aren't given here. A pair of members is compared in the methods that have both. The methods disagree on it if two put it in opposite orders, each by more than any stated margin, and it's otherwise too close to tell if one is within that margin. Signs are counted likewise. A percentage is null where the mean size is within the margin. Agreement between methods doesn't show that they're right.", "quantities": [{"quantity": "the threshold at 0 K of dissociative attachment, with the electron on what is lost, in eV", "methods_and_checks": ["A threshold is the least energy that an electron has to bring for the parts at rest, with no barrier or resonance calculated, and a negative one means that the step gives out energy. Single points in PySCF, in a triple-zeta basis with diffuse functions (quadruple zeta for CCSD(T)), on ωB97X-D3(BJ) structures, with a shared spin–orbit shift and, unless the value is vertical, zero-point energy. A member may never have been made. Each ion has the lowest form that any start reached. Other isomers weren't searched for, and may lie lower. Thresholds of attachment aren't checked against measurements."], "members": [{"member": "e⁻ + GaMe3 → GaMe2 + CH3⁻", "ωB97M-V": 3.18, "PBE0-D3(BJ)": 3.2, "r²SCAN-D4": 3.11, "B2GP-PLYP-D3(BJ)": 3.22, "CCSD(T)": 3.21}, {"member": "e⁻ + GaMe2I → GaMeI + CH3⁻", "ωB97M-V": 3.08, "PBE0-D3(BJ)": 3.1, "r²SCAN-D4": 3.0, "B2GP-PLYP-D3(BJ)": 3.12, "CCSD(T)": 3.11}, {"member": "e⁻ + GaMeI2 → GaI2 + CH3⁻", "ωB97M-V": 2.92, "PBE0-D3(BJ)": 2.95, "r²SCAN-D4": 2.85, "B2GP-PLYP-D3(BJ)": 2.96, "CCSD(T)": 2.96}], "agreement": {"margin": 0.05, "all methods": {"on_each_member's_sign": {"agree": 3, "disagree": 0}, "on_each_pair's_order": {"agree": 3, "disagree": 0}}, "PBE0-D3(BJ) against ωB97M-V": {"on_each_member's_sign": {"agree": 3, "disagree": 0}, "on_each_pair's_order": {"agree": 3, "disagree": 0}, "mean_difference": 0.0233, "mean_absolute_difference_as_percent_of_the_mean_size": 0.8, "mean_absolute_difference_in_changes_between_members_as_percent_of_their_mean_size": 3.8}, "r²SCAN-D4 against ωB97M-V": {"on_each_member's_sign": {"agree": 3, "disagree": 0}, "on_each_pair's_order": {"agree": 3, "disagree": 0}, "mean_difference": -0.0733, "mean_absolute_difference_as_percent_of_the_mean_size": 2.4, "mean_absolute_difference_in_changes_between_members_as_percent_of_their_mean_size": 3.8}, "B2GP-PLYP-D3(BJ) against ωB97M-V": {"on_each_member's_sign": {"agree": 3, "disagree": 0}, "on_each_pair's_order": {"agree": 3, "disagree": 0}, "mean_difference": 0.04, "mean_absolute_difference_as_percent_of_the_mean_size": 1.3, "mean_absolute_difference_in_changes_between_members_as_percent_of_their_mean_size": 0.0}, "CCSD(T) against ωB97M-V": {"on_each_member's_sign": {"agree": 3, "disagree": 0}, "on_each_pair's_order": {"agree": 3, "disagree": 0}, "mean_difference": 0.0333, "mean_absolute_difference_as_percent_of_the_mean_size": 1.1, "mean_absolute_difference_in_changes_between_members_as_percent_of_their_mean_size": 3.8}}}, {"quantity": "the threshold at 0 K of dissociative ionisation, in eV", "methods_and_checks": ["A threshold is the least energy that an electron has to bring for the parts at rest, with no barrier or resonance calculated, and a negative one means that the step gives out energy. Single points in PySCF, in a triple-zeta basis with diffuse functions (quadruple zeta for CCSD(T)), on ωB97X-D3(BJ) structures, with a shared spin–orbit shift and, unless the value is vertical, zero-point energy. A member may never have been made. Each ion has the lowest form that any start reached. Other isomers weren't searched for, and may lie lower. The check that follows covers only the members that are marked as within it. On 16 measured thresholds of dissociative ionisation (of halomethanes, three hydrides and three carbonyls), ωB97M-V is off by a mean of 0.25 eV (2.1%), which passes the limit of 3% that was set beforehand, as do its trends."], "members": [{"member": "e⁻ + GaMe3 → GaMe2⁺ + CH3 + 2 e⁻", "ωB97M-V": 9.12, "PBE0-D3(BJ)": 9.04, "r²SCAN-D4": 8.98, "B2GP-PLYP-D3(BJ)": 9.05, "CCSD(T)": 9.22}, {"member": "e⁻ + GaMe2I → GaMeI⁺ + CH3 + 2 e⁻", "ωB97M-V": 9.84, "PBE0-D3(BJ)": 9.75, "r²SCAN-D4": 9.67, "B2GP-PLYP-D3(BJ)": 9.72, "CCSD(T)": 9.85}, {"member": "e⁻ + GaMeI2 → GaI2⁺ + CH3 + 2 e⁻", "ωB97M-V": 10.4, "PBE0-D3(BJ)": 10.3, "r²SCAN-D4": 10.22, "B2GP-PLYP-D3(BJ)": 10.23, "CCSD(T)": 10.34}], "agreement": {"margin": 0.05, "all methods": {"on_each_member's_sign": {"agree": 3, "disagree": 0}, "on_each_pair's_order": {"agree": 3, "disagree": 0}}, "PBE0-D3(BJ) against ωB97M-V": {"on_each_member's_sign": {"agree": 3, "disagree": 0}, "on_each_pair's_order": {"agree": 3, "disagree": 0}, "mean_difference": -0.09, "mean_absolute_difference_as_percent_of_the_mean_size": 0.9, "mean_absolute_difference_in_changes_between_members_as_percent_of_their_mean_size": 1.6}, "r²SCAN-D4 against ωB97M-V": {"on_each_member's_sign": {"agree": 3, "disagree": 0}, "on_each_pair's_order": {"agree": 3, "disagree": 0}, "mean_difference": -0.163, "mean_absolute_difference_as_percent_of_the_mean_size": 1.7, "mean_absolute_difference_in_changes_between_members_as_percent_of_their_mean_size": 3.1}, "B2GP-PLYP-D3(BJ) against ωB97M-V": {"on_each_member's_sign": {"agree": 3, "disagree": 0}, "on_each_pair's_order": {"agree": 3, "disagree": 0}, "mean_difference": -0.12, "mean_absolute_difference_as_percent_of_the_mean_size": 1.2, "mean_absolute_difference_in_changes_between_members_as_percent_of_their_mean_size": 7.8}, "CCSD(T) against ωB97M-V": {"on_each_member's_sign": {"agree": 3, "disagree": 0}, "on_each_pair's_order": {"agree": 3, "disagree": 0}, "mean_difference": 0.0167, "mean_absolute_difference_as_percent_of_the_mean_size": 0.6, "mean_absolute_difference_in_changes_between_members_as_percent_of_their_mean_size": 12.5}}}, {"quantity": "the threshold at 0 K of dissociative attachment, with the electron on what remains, in eV", "methods_and_checks": ["A threshold is the least energy that an electron has to bring for the parts at rest, with no barrier or resonance calculated, and a negative one means that the step gives out energy. Single points in PySCF, in a triple-zeta basis with diffuse functions (quadruple zeta for CCSD(T)), on ωB97X-D3(BJ) structures, with a shared spin–orbit shift and, unless the value is vertical, zero-point energy. A member may never have been made. Each ion has the lowest form that any start reached. Other isomers weren't searched for, and may lie lower. Thresholds of attachment aren't checked against measurements."], "members": [{"member": "e⁻ + GaMe3 → GaMe2⁻ + CH3", "ωB97M-V": 2.25, "PBE0-D3(BJ)": 2.24, "r²SCAN-D4": 2.09, "B2GP-PLYP-D3(BJ)": 2.24, "CCSD(T)": 2.22}, {"member": "e⁻ + GaMe2I → GaMeI⁻ + CH3", "ωB97M-V": 1.01, "PBE0-D3(BJ)": 1.04, "r²SCAN-D4": 0.92, "B2GP-PLYP-D3(BJ)": 1.05, "CCSD(T)": 1.02}, {"member": "e⁻ + GaMeI2 → GaI2⁻ + CH3", "ωB97M-V": -0.24, "PBE0-D3(BJ)": -0.2, "r²SCAN-D4": -0.3, "B2GP-PLYP-D3(BJ)": -0.17, "CCSD(T)": -0.18}], "agreement": {"margin": 0.05, "all methods": {"on_each_member's_sign": {"agree": 3, "disagree": 0}, "on_each_pair's_order": {"agree": 3, "disagree": 0}}, "PBE0-D3(BJ) against ωB97M-V": {"on_each_member's_sign": {"agree": 3, "disagree": 0}, "on_each_pair's_order": {"agree": 3, "disagree": 0}, "mean_difference": 0.02, "mean_absolute_difference_as_percent_of_the_mean_size": 2.3, "mean_absolute_difference_in_changes_between_members_as_percent_of_their_mean_size": 2.0}, "r²SCAN-D4 against ωB97M-V": {"on_each_member's_sign": {"agree": 3, "disagree": 0}, "on_each_pair's_order": {"agree": 3, "disagree": 0}, "mean_difference": -0.103, "mean_absolute_difference_as_percent_of_the_mean_size": 8.9, "mean_absolute_difference_in_changes_between_members_as_percent_of_their_mean_size": 4.0}, "B2GP-PLYP-D3(BJ) against ωB97M-V": {"on_each_member's_sign": {"agree": 3, "disagree": 0}, "on_each_pair's_order": {"agree": 3, "disagree": 0}, "mean_difference": 0.0333, "mean_absolute_difference_as_percent_of_the_mean_size": 3.4, "mean_absolute_difference_in_changes_between_members_as_percent_of_their_mean_size": 3.2}, "CCSD(T) against ωB97M-V": {"on_each_member's_sign": {"agree": 3, "disagree": 0}, "on_each_pair's_order": {"agree": 3, "disagree": 0}, "mean_difference": 0.0133, "mean_absolute_difference_as_percent_of_the_mean_size": 2.9, "mean_absolute_difference_in_changes_between_members_as_percent_of_their_mean_size": 3.6}}}]}